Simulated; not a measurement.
{"formula": "BaCuO2", "space_group": "Cmcm", "property": "refractive index and optical absorption", "method": {"name": "r²SCAN by independent particles, moved to HSE06's gap, without excitons, local fields, phonons or spin–orbit coupling", "program": "dft", "known_error": "We have no test on magnets, and in our tests on 54 other crystals with direct gaps over 1.2 eV, it missed the refractive index measured below the gap by 3% on average."}, "notes": ["The onsets share the error of HSE06's gap. In our tests on nine magnetic oxides of copper, HSE06's gap was always wider than the measured one, by 1.4 eV on average.", "The remaining notes are on the crystal's structure and ground state.", "r²SCAN can choose the wrong magnetic order, or give one to a crystal that really has none."], "caution": "Some of these results are doubtful; see the notes after them.", "values": {"refractive_index_at_long_wavelengths": 2.02, "electronic_permittivity": 4.08, "refractive_index_at_589_nm": 2.09, "refractive_index_at_589_nm_by_polarisation": {"along a": 2.13, "along b": 1.96, "along c": 2.18}, "birefringence_at_long_wavelengths": 0.168, "birefringence_at_589_nm": 0.215, "abbe_number": 16, "onset_of_direct_absorption_at_1_per_μm_eV": 3.39, "onset_above_band_gap_eV": 0.3, "onset_of_direct_absorption_at_10_per_μm_eV": 3.43, "direct_absorption_at_589_nm_per_μm": 0, "efficiency_of_an_ideal_solar_cell_0.5_μm_thick_by_direct_absorption_percent": 1.7}, "structure": {"cell": {"a": 5.884, "b": 9.267, "c": 4.752}, "sites": [["Ba", "4c", 0, 0.3487, 0.25], ["Cu", "4a", 0, 0, 0], ["O", "8g", 0.2247, 0.0891, 0.25]], "relaxed_in": "r²SCAN", "starting_structure": "a calculated one from the Alexandria database"}, "ground_state": {"method": "r²SCAN", "program": "dft", "energy_above_hull_meV_per_atom": 21, "magnetic_order": "antiferromagnetic"}, "notes_on_the_results": {"notes": ["Every transition is moved up by 1.91 eV, which makes the least direct gap 3.11 eV, as in HSE06. That is also its band gap, to within 0.02 eV.", "The transition across r²SCAN's least direct gap is forbidden or nearly so: its Kane energy 2|p|²/m is under 0.01 eV. The first transition at that point whose mean Kane energy is 1 eV or more lies 1.97 eV higher.", "The polarisations' onsets lie close together: their spread, from where one reaches 1 per μm to where all do, is 0.02 eV.", "Up to 10 eV, the mean ε₂, smoothed, has peaks of 2.7 at 3.6 eV, 4.3 at 5.0 eV and 3.6 at 7.1 eV.", "Sunlight (AM1.5G) offers 1.4 mA/cm² above the band gap of 3.09 eV, of which a film 500 nm thick on a mirror, with no reflection at its front, absorbs 0.7. With only the radiative loss of a perfect absorber with that gap, a film's efficiency would be 1.7%. That is as uncertain as the absorption near the edge.", "The shift exceeds the gap that it corrects, so the strength of the absorption near the edge is uncertain. Where that absorption is strong, the index is uncertain too, even at long wavelengths. In a magnet one shift for all transitions is crude, and those within an ion's own shell, which colour many such crystals, are missing.", "The order of its spins splits polarisations that the given structure makes alike, so the spread of the onsets is unsure, and the birefringence may owe something to that order.", "The remaining notes are on the crystal's structure and ground state.", "The crystal lies 21 meV per atom above another structure of this formula, one from the Materials Project in space group Cmcm too but with its atoms arranged differently.", "Without a U, the gap in r²SCAN of a compound with moments on an open d shell can be several times too narrow."]}, "run_times": {"this_property": ["HSE06 single point with band energies (16 atoms, 32 k-points, bands at 3 k-points, spin-polarised): 4.7 min on 16 vCPUs (AMD EPYC).", "r²SCAN single point with independent-particle optics, 2 runs (16 atoms, 168 k-points, spin-polarised): 46 s (1 k-point for the optics, 42 empty bands) and 21 min (74 empty bands) on 16 vCPUs.", "Together these used 7.0 vCPU-hours."]}}